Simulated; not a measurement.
{"formula": "Ba4Ta2O9", "space_group": "P6_3/m", "property": "electric field gradients and quadrupole couplings", "method": {"name": "r²SCAN", "program": "dft", "known_error": "In our tests on 74 crystals, 83 quadrupole couplings of various elements lay typically 10% from the measured ones, and within 25% four times in five, though small ones can be far off."}, "notes": ["The gradients are for atoms at rest. Vzz is the tensor's principal value of largest size. A coupling is the size of eQVzz/h, for the isotope's tabulated quadrupole moment Q (Stone, IAEA, INDC(NDS)-0833, 2021). A site's number counts its element's sites in the structure's order.", "Spin–orbit coupling is left out, which can move the gradients at and beside Ta. In our tests it moved some heavy elements' by next to nothing, and Bi's in Bi₂Se₃ by over half.", "The remaining notes are on the crystal's structure and ground state.", "In a wide-gap oxide of Ti, V, Nb, Ta, Mo or W, the gap in r²SCAN is typically 0 to 15% below the measured edge of absorption, by our tests."], "caution": "Some of these results are doubtful; see the notes after them.", "values": {"sites": {"Ba1": {"Vzz_1e21_V_per_m2": 4.66, "asymmetry": 0.0, "isotope": "137Ba", "quadrupole_coupling_size_MHz": 26.6, "highest_NQR_line_MHz": 13.3}, "Ba2": {"Vzz_1e21_V_per_m2": -19.6, "asymmetry": 0.0, "isotope": "137Ba", "quadrupole_coupling_size_MHz": 112, "highest_NQR_line_MHz": 55.8}, "Ba3": {"Vzz_1e21_V_per_m2": 15.7, "asymmetry": 0.0, "isotope": "137Ba", "quadrupole_coupling_size_MHz": 89.7, "highest_NQR_line_MHz": 44.9}, "Ta": {"Vzz_1e21_V_per_m2": 16.6, "asymmetry": 0.0, "isotope": "181Ta", "quadrupole_coupling_size_MHz": 1272, "highest_NQR_line_MHz": 273}, "O1": {"Vzz_1e21_V_per_m2": -2.76, "asymmetry": 0.93, "Vzz_axis": "at right angles to c", "isotope": "17O", "quadrupole_coupling_size_MHz": 1.71, "highest_NQR_line_MHz": 0.457}, "O2": {"Vzz_1e21_V_per_m2": -1.49, "asymmetry": 0.62, "Vzz_axis": "towards a neighbouring Ta", "isotope": "17O", "quadrupole_coupling_size_MHz": 0.921, "highest_NQR_line_MHz": 0.259}}}, "structure": {"cell": {"a": 6.095, "c": 16.528}, "sites": [["Ba", "2a", 0, 0, 0.25], ["Ba", "2b", 0, 0, 0], ["Ba", "4f", "1/3", "2/3", 0.1336], ["Ta", "4f", "1/3", "2/3", 0.6596], ["O", "6h", 0.4738, 0.046, 0.25], ["O", "12i", 0.1089, 0.3562, 0.6084]], "relaxed_in": "r²SCAN", "starting_structure": "a calculated one from the Materials Project"}, "ground_state": {"method": "r²SCAN", "program": "dft", "energy_above_hull_meV_per_atom": 0, "magnetic_order": "none"}, "notes_on_the_results": {"notes": ["By Löwdin's projections, O1's p orbital along the axis of Vzz holds 1.72 electrons, and the two across it 1.65 each on average; O2's p orbital along the axis of Vzz holds 1.65 electrons, and the two across it 1.65 each on average. These counts move charge from anions to cations, so they compare only between sites with like neighbours, and to about 0.03 electron. In our tests an imbalance of under 0.2 electron followed the gradient poorly.", "Where the asymmetry is near 1, Vzz's sign and axis say little.", "The remaining notes are on the crystal's structure and ground state.", "The crystal's relaxation began in space group P2_1/c with 60 atoms in the primitive cell, and ended within 0.03 Å of the higher symmetry of space group P6_3/m."]}, "run_times": {"this_property": ["r²SCAN single point with electric field gradients (30 atoms, 108 k-points): 11 s on 16 vCPUs (AMD EPYC).", "r²SCAN single point (30 atoms, 108 k-points): 13 s on 16 vCPUs (AMD EPYC).", "Together these used 6.4 vCPU-minutes."]}}